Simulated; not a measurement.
{"formula": "Na3LiTe2", "space_group": "P-4m2", "property": "effective masses", "method": {"name": "r²SCAN+rVV10 without spin–orbit coupling or phonons, as the bare bands' conductivity masses, averaged over each edge's carriers at 300 K", "program": "The DFT code and BoltzTraP2 26.3.1", "known_error": "In our tests against HSE06 with spin–orbit coupling, r²SCAN's mean masses were 8% off for the electrons of 12 semiconductors and 13% off for the holes of nine, which were mostly too light."}, "notes": ["A carrier's mass is the harmonic mean over directions.", "The distance to the next band is the least at one k-point, among the states within 0.1 eV of the edge.", "Spin–orbit coupling on its heavy atoms can change the masses markedly.", "Spin–orbit coupling splits a degenerate valence top, and can make the holes' density-of-states mass lighter.", "The remaining notes are on the crystal's structure and ground state.", "The gap in r²SCAN+rVV10 is typically 20 to 30% too narrow, by our tests.", "With spin–orbit coupling a gap in r²SCAN+rVV10 is usually too narrow, so it needn't be nearer the real one than the gap without."], "values": {"electron_mass_mₑ": 0.25, "electron_density_of_states_mass_mₑ": 0.25, "effective_density_of_conduction_states_at_300_K_per_cm3": 3.1e+18, "conduction_bottom_at": "Γ", "distance_to_the_next_conduction_band_eV": 0.32, "hole_mass_mₑ": 1.5, "hole_masses_by_direction_mₑ": {"in the ab plane": 1.5, "along c": 1.6}, "hole_density_of_states_mass_mₑ": 5.0, "effective_density_of_valence_states_at_300_K_per_cm3": 2.8e+20, "valence_top_at": "Γ", "distance_to_the_next_valence_band_eV": 0.0}, "structure": {"cell": {"a": 5.006, "c": 7.081}, "sites": [["Na", "1a", 0, 0, 0], ["Na", "1b", 0.5, 0.5, 0], ["Na", "1c", 0.5, 0.5, 0.5], ["Li", "1d", 0, 0, 0.5], ["Te", "2g", 0, 0.5, 0.2623]], "relaxed_in": "r²SCAN+rVV10", "starting_structure": "a calculated one from the Open Quantum Materials Database"}, "ground_state": {"method": "r²SCAN+rVV10", "program": "dft", "energy_above_hull_meV_per_atom": 40, "magnetic_order": "none"}, "notes_on_the_results": {"notes": ["Two bands meet at the valence top, to within 5 meV."]}, "run_times": {"this_property": ["r²SCAN+rVV10 single point with band energies (6 atoms, 64 k-points, bands at 39 k-points): 19 s on 4 vCPUs (Intel Xeon).", "r²SCAN+rVV10 single point with band energies, 5 runs (6 atoms, 64 k-points): from 7 s (bands at 254 k-points) to 15 s (bands at 320 k-points) on 16 vCPUs, summing to 51 s.", "BoltzTraP2, band interpolation and Boltzmann transport (6 atoms, 6 bands, 574 irreducible k-points): 13 s on 4 vCPUs (AMD EPYC).", "Together these used 16 vCPU-minutes."]}}